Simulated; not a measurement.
{"formula": "Y2NiAuAl4", "space_group": "Amm2", "property": "Mössbauer parameters", "of": {"nucleus": "197Au"}, "method": {"name": "r²SCAN", "program": "dft", "known_error": "Those of linear gold(I) were 11 to 38% too small, and those of square-planar gold(III) up to 1.9 mm/s off, most of all where the measured one is near zero."}, "notes": ["Spin–orbit coupling is left out, which can move the gradients at and beside Au. In our tests it moved some heavy elements' by next to nothing, and Bi's in Bi₂Se₃ by over half.", "The line was fitted to shifts from −1.47 to +2.45 mm/s, so one outside that range may be further off."], "values": {"sites": {"Au": {"isomer_shift_mm_per_s": null, "quadrupole_splitting_mm_per_s": 1.67, "Vzz_1e21_V_per_m2": 15.7, "asymmetry": 0.12, "Vzz_axis": "along a"}}}, "structure": {"cell": {"a": 6.865, "b": 4.219, "c": 10.277}, "sites": [["Y", "2a", 0, 0, 0], ["Y", "2b", 0.5, 0, 0.1352], ["Ni", "2a", 0, 0, 0.2754], ["Au", "2b", 0.5, 0, 0.8532], ["Al", "4c", 0.1865, 0, 0.7121], ["Al", "4c", 0.2914, 0, 0.4152]], "relaxed_in": "r²SCAN", "starting_structure": "a calculated one from the Open Quantum Materials Database"}, "ground_state": {"method": "r²SCAN", "program": "dft", "energy_above_hull_meV_per_atom": 33, "magnetic_order": "none"}, "notes_on_the_results": {"notes": ["The parameters are for atoms at rest. Velocities are for the γ ray of 77.3 keV. The splitting has the sign of eQVzz, for the ground level's tabulated quadrupole moment Q of +547 mb (Stone, IAEA, INDC(NDS)-0833, 2021).", "At Au the isomer shift comes out as +5.22 mm/s.", "By Löwdin's projections in the DFT code, Au's d orbitals hold 9.48 electrons, and dxy + dx²−y² − (dxz + dyz)/2 − dz² is +0.02, with z along the axis of Vzz. These counts move charge from anions to cations, so they compare only between sites with like neighbours, and to about 0.03 electron. A positive imbalance makes Vzz more positive, but uneven p orbitals, which aren't counted, often outweigh it.", "The isomer shift is against a source in Pt, from the density at the nucleus by a straight line that is fitted to the measured shifts of 12 sites. It misses those by nearly a fifth of their range, so the shift isn't given as a value."]}, "run_times": {"this_property": ["r²SCAN single point with electric field gradients (8 atoms, 2,700 k-points): 1.7 min on 4 vCPUs (Intel Xeon).", "r²SCAN single point with electric field gradients on a coarser k-mesh as a check (8 atoms, 1,344 k-points): 2.5 min on 4 vCPUs (Intel Xeon).", "r²SCAN single point (8 atoms, 576 k-points): 31 s on 4 vCPUs (AMD EPYC).", "Together these used 19 vCPU-minutes."]}}